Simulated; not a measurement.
{"formula": "C7H5NdO7S", "space_group": "P-1", "property": "band gap", "method": {"name": "HSE06, without phonons or spin–orbit coupling", "program": "our DFT code"}, "notes": ["HSE06's band edges were sought on its k-mesh, at points where the ground state's bands lie at or near their edges, and where its own levels pointed to a narrower gap. So a place that symmetry doesn't fix is usually taken from those bands, and is only rough.", "Real 4f levels can lie within the gap, and absorb light below it.", "Coordinates of k are in the reciprocal axes of the conventional cell.", "The remaining notes are on the crystal's structure and ground state.", "Nd is calculated as trivalent, with its 4f electrons held in the core, so their moment and levels are left out. Its PAW file is pslibrary's, regenerated with an added f projector that was set by agreement with VASP."], "structure": {"cell": {"a": 5.983, "b": 8.151, "c": 9.966, "alpha": 111.59, "beta": 95.44, "gamma": 93.06}, "sites": [["Nd", "2i", 0.2369, 0.3523, 0.0328], ["H", "2i", 0.33, 0.9323, 0.6093], ["H", "2i", 0.3387, 0.328, 0.4574], ["H", "2i", 0.3444, 0.8071, 0.3425], ["H", "2i", 0.3049, 0.7909, 0.9146], ["H", "2i", 0.4001, 0.9069, 0.073], ["C", "2i", 0.005, 0.1903, 0.4085], ["C", "2i", 0.0139, 0.6697, 0.2912], ["C", "2i", 0.1886, 0.8474, 0.5362], ["C", "2i", 0.1816, 0.3648, 0.6495], ["C", "2i", 0.188, 0.2986, 0.5002], ["C", "2i", 0.1973, 0.777, 0.3877], ["C", "2i", 0.3912, 0.455, 0.7441], ["O", "2i", 0.0202, 0.7677, 0.8399], ["O", "2i", 0.0267, 0.5998, 0.1487], ["O", "2i", 0.1401, 0.0558, 0.8416], ["O", "2i", 0.2625, 0.0542, 0.2092], ["O", "2i", 0.4375, 0.4205, 0.8596], ["O", "2i", 0.4373, 0.813, 0.986], ["O", "2i", 0.4725, 0.445, 0.2848], ["S", "2i", 0.0312, 0.0963, 0.2232]], "relaxed_in": "r²SCAN+rVV10", "starting_structure": "a measured one from the Crystallography Open Database"}, "values": {"band_gap_eV": 4.39, "gap_type": "indirect, but nearly direct", "valence_top_at": "zone-boundary point k = (0.5, 0, −0.5)", "conduction_bottom_at": "near k = (−0.26, 0.01, 0.51)", "least_direct_gap_eV": 4.41, "least_direct_gap_at": "near k = (−0.38, 0.05, 0.53)"}, "ground_state": {"method": "r²SCAN+rVV10", "program": "our DFT code", "energy_above_hull_meV_per_atom": 161, "band_gap_eV": 3.58, "magnetic_order_without_4f_moments": "none"}, "notes_on_the_results": {"notes": ["At their nearest, the two edges' k-points lie 0.26 Å⁻¹ apart."], "on_the_method": {"known_error": "In our tests on crystals other than halides to which it gave 4 to 6 eV, HSE06 missed 14 measured band gaps by 0.4 eV on average, nearly always too narrow, and 28 edges of absorption by as much, either way."}}, "run_times": {"this_property": ["Our DFT code, HSE06 single point with band energies (42 atoms, 18 k-points, bands at 8 k-points): 5.7 min on 16 vCPUs (AMD EPYC)."]}}